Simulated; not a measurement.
{"property": "capture of carriers at a defect's level", "host": "wurtzite BeO", "formula": "BeO", "space_group": "P6_3mc", "defect": "F on a site of O", "symbol": "F_O", "level": "(-2/-3)", "method": "Every value is calculated by DFT, and not measured, in our plane-wave PAW DFT code. Each is under its method's name: the screened hybrid HSE06; DD-r²SCAN, which is r²SCAN with a share of 1/ε∞ = 0.338 of unscreened exact exchange; the middle-range hybrid HISS; or plain r²SCAN, whose gap is too narrow. The cell has 224 sites, on r²SCAN's lattice, with one mean-value k-point and smooth cutoffs centred on 510 eV (HSE06 and HISS) and 570 eV (DD-r²SCAN and r²SCAN). Each charge's start came from a search of many sites, shapes and spins in r²SCAN and HSE06, on an earlier build. HSE06 relaxed those starts. To find two states that a downhill path joins, one charge's structure is then given the other charge and relaxed. Each method relaxed both states at those spins, and followed each along the line through the minima, with closed shells kept unpolarised. Lower electronic states were searched for at both minima's structures, and not at the other points. The points take a looser SCF tolerance than the default, which moved a test's energy by under 0.2 meV. Where the carrier leaves its orbital on the defect, the difference of the two curves is extended as a straight line. Levels have Kumagai and Oba's correction (Phys. Rev. B 89, 195205), and count from that method's own band edges. The ions beyond the cell are added, as a second vibration that a point charge displaces, to the relaxation energies, Huang–Rhys factors, light, barriers and cross-sections. Cross-sections follow Alkauskas, Yan and Van de Walle (Phys. Rev. B 90, 075202), on each method's anharmonic curves. All take HSE06's electron–phonon coupling with the bands within 26 meV of the edge, uncorrected for the cell's charge, and a point charge's Sommerfeld factor at HSE06's harmonic mean mass. That analysis is by our own code. There is no spin–orbit coupling, dispersion term, vibrational entropy or narrowing of the gap by vibrations.", "lab_check": {"result": "This kind missed most of the marks that were set before it was compared with measurements. Only its levels passed. The figures are HSE06's, mostly for Si, Ge and GaN, and no gate oxide or silicon nitride was checked.", "levels": "Passed in HSE06 and DD-r²SCAN, and missed in the other two. 55 of 57 were found, and missed by 0.13 eV on average (10% of the gap), and by up to 0.67. DD-r²SCAN's missed by 0.13, HISS's by 0.18 and r²SCAN's by 0.28. Differences within a host missed by 0.14 eV, which is 90% of their mean size, though those over 0.2 eV had the right sign in 93% of pairs. The only three in oxides (Ga₂O₃ and ZnO) were all about 0.4 eV too shallow (34 to 71% of their depth). HSE06's gaps of GaN and AlN are 8% too narrow, and the other hybrids' 5 to 16% too wide. Oxides' gaps may be further off.", "relaxation_energies": "Missed. 20 were too large by 0.17 eV on average (53% of the measured mean), as an offset and not a factor, and the other hybrids' were larger still. In GaN about 0.07 eV of that comes from how the measured ones are defined. Changes within a host were good to 28%, and those over 0.1 eV had the right sign in 96% of pairs. Ten phonon energies were 37% too low, largely as they leave out the ions beyond the cell.", "light": "Missed. All 16 energies were too low, by 0.45 eV on average (17%; DD-r²SCAN's missed by 12% and HISS's by 11%) and by up to 1.3 in ZnO, though changes over 0.2 eV within a host all had the right sign. Ten widths in GaN were within 11% on average, but their order was unreliable.", "cross_sections": "Missed badly. 30 of 44 got a value. The 16 that release under three times their relaxation energy were off by a median factor of 10, and by up to 10⁵. The other 14 were off by a median factor of about 6,000, and by up to 10¹⁰ or more, nearly all too low, as were all 7 at attractive centres.", "barriers": "Missed. The cross-sections' own had a value for only 11, which missed by 0.02 eV on average, or as much as their size. Of the 16 classical barriers on the curves, 8 were under 0.1 eV, and the rest were 0.12 to 2.3 eV. So a high barrier or a small cross-section here doesn't show that the real capture is slow."}, "known_error": "A random sample, of 69 levels of 25 defects, was repeated in HSE06 in a cell about twice as large, at one k-point. In gaps over 2 eV the levels moved by 0.3% of the gap on average, the relaxation energies by 1.5% of their mean and the barriers by 5% of theirs. In narrower gaps those were 1.3%, 7% and 27%, the last mostly in a few cases. Cross-sections typically moved under twofold, but at worst by over 10⁵ (in Ge). By the later, fuller set of those repeats, about one in nine distances between the minima, and one in seven Huang–Rhys factors, moved by 10% or more. Searching 26 crossings in all coordinates changed their barriers by about 20% of their mean, and lowered 5 by over 0.1 eV. In a small cell, VASP's HSE06 repeated 172 sums of the two relaxation energies to 0.3% of their mean in the wider gaps, and to 0.5% in the narrower. In one more it ended in another electronic state, and was 55% higher. A barrier that rests on an extended curve is rough. Searching 61 defects again, with three times the random moves, found a lower state at 7 of their 183 stable charges (4%).", "definitions": "Q is the mass-weighted distance along the straight line from the higher charge's minimum (x = 0) to the lower's (x = 1). A charge's relaxation energy is its energy at the other's structure above its own minimum. Its phonon energy is from the cell's curvature along Q about that minimum, and its Huang–Rhys factor counts the phonons in its relaxation. A barrier on the curves is the least classical energy at which the two states meet, with the carrier at its band's edge. Tunnelling or a crossing off the line can make a real activation energy far lower, and a repulsive centre's field adds to it. Marcus's is (released − λ)²/4λ, for the mean relaxation energy λ, where the two are within twofold. A capture is inverted if it releases more than the final charge's relaxation energy. Light's energies are vertical ones, between the level and that band's edge. They're given where they lie in the gap and both charges keep the carrier on the defect, and don't show that it glows. A width is at half height, for a Gaussian. It takes one vibration along the line for all those in the cell, and so is narrower than they would give wherever soft and stiff ones both take part. A cross-section is for direct capture by many phonons alone, into one final structure, and is the coefficient over √(3kT/m), with the density-of-states mass. It leaves out capture through excited or hydrogen-like states, other vibrations, Auger capture and light, so a real one can be far larger. The carrier is taken to be in its band, though many oxides trap holes by themselves. A host's atom between the sites, with an empty site beside it, has sometimes just swung aside by about 1 Å, with its bonds whole. A small v is a vacancy.", "notes_with_values_in_HSE06_unless_they_name_another_method": ["Some of these results are doubtful; see the notes after them."], "band_gap_eV": {"HSE06": 9.56, "DD-r²SCAN": 11.71, "HISS": 10.84, "r²SCAN": 8.56}, "level_above_valence_band_eV": {"HSE06": 8.23, "DD-r²SCAN": 9.6, "HISS": 8.99, "r²SCAN": 7.61}, "distance_between_the_minima_u½Å": {"HSE06": 4.73, "DD-r²SCAN": 4.68, "HISS": 4.69, "r²SCAN": 4.66}, "longest_move_of_an_atom_Å": {"HSE06": 0.85, "DD-r²SCAN": 0.86, "HISS": 0.85, "r²SCAN": 0.84}, "part_of_each_relaxation_energy_from_ions_beyond_the_cell_eV": 0.35, "states": [{"charge": -2, "net_spin_μB": 1, "structure_in_HSE06": "One F lies between the sites, with 2 Be at 1.47 to 1.59 Å. A 4-fold site of O is empty, 1.11 Å from the F. Of the host's other atoms, these have drawn together: Be–Be from 2.69 to 2.26 Å, Be–Be from 2.69 to 2.25 Å, Be–Be from 2.68 to 2.11 Å and Be–Be from 2.68 to 2.11 Å. Of the host's other atoms, these have drawn apart: Be–O from 1.64 to 2.68 Å and Be–O from 1.65 to 2.42 Å.", "relaxation_energy_eV": {"HSE06": 2.29, "DD-r²SCAN": 2.42, "HISS": 2.41, "r²SCAN": 2.27}, "phonon_energy_meV": {"HSE06": 48, "DD-r²SCAN": 49, "HISS": 49, "r²SCAN": 48}, "Huang_Rhys_factor": {"HSE06": 43.0, "DD-r²SCAN": 45.0, "HISS": 45.0, "r²SCAN": 42.0}}, {"charge": -3, "net_spin_μB": 0, "structure_in_HSE06": "One F lies 0.93 Å from a 4-fold site of O, with 3 Be at 1.59 to 1.65 Å. Of the host's other atoms, these have drawn together: Be–Be from 2.69 to 2.17 Å, Be–Be from 2.68 to 1.98 Å, Be–Be from 2.69 to 1.99 Å, Be–Be from 2.68 to 2.06 Å and Be–Be from 2.69 to 1.99 Å, and 4 more pairs. Of the host's other atoms, these have drawn apart: O–Be from 1.65 to 2.47 Å, O–Be from 1.64 to 2.65 Å, O–Be from 1.64 to 2.38 Å and Be–O from 1.65 to 2.54 Å.", "relaxation_energy_eV": {"HSE06": 1.98, "DD-r²SCAN": 2.19, "HISS": 2.22, "r²SCAN": 1.89}, "phonon_energy_meV": {"HSE06": 48, "DD-r²SCAN": 49, "HISS": 50, "r²SCAN": 47}, "Huang_Rhys_factor": {"HSE06": 37.0, "DD-r²SCAN": 40.0, "HISS": 40.0, "r²SCAN": 35.0}}], "electron_capture": {"reaction": "F_O(-2) + e⁻ → F_O(-3)", "centre": "repulsive", "energy_released_eV": {"HSE06": 1.33, "DD-r²SCAN": 2.11, "HISS": 1.85, "r²SCAN": 0.95}, "barrier_on_the_curves_eV": {"DD-r²SCAN": 0.0, "HISS": 0.05}, "Marcus's_barrier_eV": {"HSE06": 0.08, "DD-r²SCAN": 0.0, "HISS": 0.02, "r²SCAN": 0.15}, "absorbed_light_that_frees_the_carrier_eV": {"HSE06": 3.62, "DD-r²SCAN": 4.53, "HISS": 4.27, "r²SCAN": 3.22}, "doubts_on_the_cross_section": "With the coupling at F_O(-2) instead, HSE06 gives 4.4e-24 cm². A point charge overstates the repulsion of so heavy or weakly screened a carrier.", "direct_multiphonon_cross_section_at_300_K_cm²": {"HSE06": 8e-22, "DD-r²SCAN": 6.9e-20, "HISS": 2.8e-20, "r²SCAN": 2.6e-24}, "its_range_among_the_hybrids_in_decades": 1.9, "in_HSE06": {"coupling_eV_per_u½Å": 0.04, "coupling_taken_at": "F_O(-3)", "Sommerfeld_factor_at_300_K": 1.3e-06, "coefficient_at_300_K_cm³_per_s": 1.2e-14, "cross_section_cm²": {"150 K": 3.1e-24, "450 K": 1.4e-20}, "its_activation_energy_near_300_K_eV": 0.19}}, "hole_capture": {"reaction": "F_O(-3) + h⁺ → F_O(-2)", "centre": "attractive", "energy_released_eV": {"HSE06": 8.23, "DD-r²SCAN": 9.6, "HISS": 8.99, "r²SCAN": 7.61}, "barrier_rests_on_an_extended_curve_in": "HSE06, DD-r²SCAN, HISS and r²SCAN", "barrier_on_the_curves_eV": {"HSE06": "over 2.5", "DD-r²SCAN": "over 2.5", "HISS": "over 2.5", "r²SCAN": "over 2.5"}, "Marcus's_barrier_eV": {"HSE06": "over 2.5", "DD-r²SCAN": "over 2.5", "HISS": "over 2.5", "r²SCAN": "over 2.5"}, "emitted_light_eV": {"HSE06": 5.95, "DD-r²SCAN": 7.19, "HISS": 6.58, "r²SCAN": 5.34}, "its_width_at_0_K_eV": {"HSE06": 0.64, "DD-r²SCAN": 0.65, "HISS": 0.65, "r²SCAN": 0.64}, "doubts_on_the_cross_section": "In HSE06 the capture releases over three times its relaxation energy, where one vibration gives far too little, and other routes usually take over. An attractive centre often captures much faster through its hydrogen-like states.", "direct_multiphonon_cross_section_at_300_K_cm²": {"HSE06": "under 1e-24", "DD-r²SCAN": "under 1e-24", "HISS": "under 1e-24", "r²SCAN": "under 1e-24"}, "in_HSE06": {"coupling_eV_per_u½Å": 0.0061, "coupling_taken_at": "F_O(-2)", "Sommerfeld_factor_at_300_K": 66.0}}, "agreement_between_methods": {"the_level_lies": {"in the gap's upper half": "HSE06, DD-r²SCAN, HISS and r²SCAN"}, "the_lower_barrier_on_the_curves_is": {"the electron's": "HSE06, DD-r²SCAN, HISS and r²SCAN"}, "the_electron's_capture_is": {"not inverted": "HSE06, DD-r²SCAN, HISS and r²SCAN"}, "the_hole's_capture_is": {"inverted": "HSE06, DD-r²SCAN, HISS and r²SCAN"}, "range_of_λ_among_the_hybrids_as_percent_of_its_mean": 8}, "atoms_in_HSE06": {"orbital_that_takes_the_carrier": "By Löwdin's projections at x = 0.5 and one k-point, which can make like atoms differ, it has 29% on Be1 (mostly p), 13% on Be7 (mostly p), 13% on Be5 (mostly p), 10% on Be2 (mostly p) and 8% on Be8 (mostly p), and 1% on the half of the atoms that is furthest from the defect.", "bonds_and_near_distances_that_change_most_Å_from_-2_to_-3": ["Be2–Be7 3.616 → 2.255", "O1–Be2 1.778 → 2.654", "O2–Be2 1.692 → 2.473", "O3–Be7 1.679 → 2.381", "F1–Be2 2.212 → 1.646", "Be8–Be7 2.651 → 2.088"], "columns": "atom | place at x = 0, in Å from the defect's middle | move to x = 1, in Å | moments at x = 0 and 1, in μB", "nearest_atoms": ["F1 | -0.21 0.33 -0.39 | 0.25 0.13 0.33 | 0.04 0.00", "Be1 | 0.68 -0.58 -1.14 | -0.17 0.16 -0.18 | 0.20 0.00", "Be2 | 1.55 0.26 0.95 | -0.22 -0.68 -0.47 | 0.06 0.00", "Be3 | -1.15 0.49 0.88 | -0.07 0.11 -0.01 | 0.06 0.00", "Be4 | 0.35 -1.83 0.96 | -0.04 -0.18 0.11 | 0.06 0.00", "Be5 | 0.23 -0.37 2.47 | 0.14 -0.07 -0.07 | 0.06 0.00", "Be6 | -1.21 1.97 -1.30 | 0.04 0.04 0.00 | 0.00 0.00", "O1 | 1.54 1.95 0.39 | 0.02 0.27 -0.09 | 0.00 0.00", "O2 | 1.64 0.47 2.62 | -0.04 -0.01 0.16 | 0.01 0.00", "Be7 | 1.58 -2.64 -1.21 | -0.09 0.52 0.22 | 0.06 0.00", "Be8 | 2.92 -0.36 -1.22 | -0.25 -0.05 0.07 | 0.05 0.00", "O3 | 1.56 -4.22 -1.78 | -0.01 -0.13 -0.04 | 0.00 0.00"]}, "curves_in_HSE06": {"columns": "x | Q in u½Å | the cell's energy in eV above its own minimum, of F_O(-2) | of F_O(-3). Brackets mark a point that the curve leaves out, as one charge's electrons are changing their state there or before it, and a dash one that wasn't obtained.", "points": ["-0.48 | -2.26 | 2.645 | 5.016", "-0.38 | -1.78 | 1.441 | 3.695", "-0.27 | -1.27 | 0.636 | 2.746", "-0.18 | -0.85 | 0.249 | 2.222", "0.00 | 0.00 | 0.000 | 1.634", "0.12 | 0.59 | 0.076 | 1.410", "0.25 | 1.18 | 0.248 | 1.221", "0.38 | 1.77 | 0.463 | 1.015", "0.50 | 2.37 | 0.695 | 0.775", "0.62 | 2.96 | 0.941 | 0.515", "0.75 | 3.55 | 1.215 | 0.268", "0.88 | 4.14 | 1.537 | 0.078", "1.00 | 4.73 | 1.936 | 0.000", "1.17 | 5.56 | 2.706 | 0.216", "1.28 | 6.06 | 3.393 | 0.643", "1.39 | 6.59 | (4.411) | 1.451", "1.50 | 7.09 | (5.775) | 2.660"]}, "host_crystal": {"primitive_cell_Å": ["2.6907 0.0000 0.0000", "-1.3454 2.3303 0.0000", "0.0000 0.0000 4.3706"], "supercell_matrix": [[-3, -5, 1], [-5, -3, -1], [4, 1, -2]], "nearest_image_Å": 12.5, "means_over_directions_in_r²SCAN": {"optical_permittivity": 2.96, "static_permittivity": 6.98, "mean_longitudinal_optical_phonon_meV": 137}, "masses_of_one_band_and_valley_in_HSE06": {"electron": {"density_of_states": 0.57, "harmonic_mean": 0.57}, "hole": {"density_of_states": 1.5, "harmonic_mean": 0.88}}}, "notes_on_the_results": {"notes_with_values_in_HSE06_unless_they_name_another_method": ["This F_O(-2) lies 0.14 eV above the lowest that was found at that charge, and so is metastable. The level between the two charges' lowest states is at 8.37 eV from the valence band's edge.", "In F_O(-2), F has left its site.", "F_O(-2) is never the lowest charge (a negative U), by at least 0.51 eV: -1 and -3 are equal at 8.88 eV from the valence band's edge.", "In HSE06, DD-r²SCAN, HISS and r²SCAN the carrier moves to other atoms on the way to the valence band, and the curves follow it. Its first orbital might give a lower barrier.", "In HSE06, DD-r²SCAN, HISS and r²SCAN an atom moves by over 0.6 Å, so one straight vibration describes the change only roughly."]}, "run_times": ["HSE06 relaxation and search for lower electronic states in our DFT code, 4 runs (224 atoms): 19 to 33 s each on one H100.", "HSE06 in our DFT code: both charges' relaxations, the points of both curves, and the searches for lower electronic states (224 atoms): 160 s on one H100.", "HSE06 relaxation of the perfect supercell, and band edges in the primitive cell, in our DFT code (224 atoms): 22 s on one H100.", "HSE06 electron–phonon couplings with the band edges in our DFT code (224 atoms): 96 s on one H100.", "DD-r²SCAN in our DFT code: both charges' relaxations, the points of both curves, and the searches for lower electronic states (224 atoms): 273 s on one H100.", "DD-r²SCAN relaxation of the perfect supercell, and band edges in the primitive cell, in our DFT code (224 atoms): 15 s on one H100.", "HISS in our DFT code: both charges' relaxations, the points of both curves, and the searches for lower electronic states (224 atoms): 215 s on one H100.", "HISS relaxation of the perfect supercell, and band edges in the primitive cell, in our DFT code (224 atoms): 36 s on one H100.", "r²SCAN in our DFT code: both charges' relaxations, the points of both curves, and the searches for lower electronic states (224 atoms): 802 s on 32 vCPUs (AMD EPYC 9755).", "r²SCAN relaxation of the perfect supercell, and band edges in the primitive cell, in our DFT code (224 atoms): 17 s on 32 vCPUs (Intel Xeon 6975P-C)."]}